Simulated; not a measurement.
{"formula": "GdIn", "space_group": "P4/mmm", "property": "magnetic ground state among collinear orders", "method": {"name": "r²SCAN", "program": "dft", "known_error": "On compounds whose moments are Gd's in our tests, it told rightly whether a magnet has a net moment or is an antiferromagnet in 74 of 88, and gave a net moment to 14 of the 68 antiferromagnets. Its competing phases and elements may have used one too. Put on one zero, their energies agreed within 0.13 meV per atom in nine of ten, but about one magnetic run in fifty ended in another state."}, "notes": ["The moments are spins alone, and a site's is that within a sphere whose radius is about 0.4 of its atom's shortest bond.", "r²SCAN can choose the wrong magnetic order in a metal."], "caution": "Some of these results are doubtful; see the notes after them.", "values": {"magnetic_order": "antiferromagnetic", "kind_of_order_is_decided_in_this_method": true, "net_moment_μB_per_formula_unit": 0.0, "site_moments_μB": {"Gd": [7.42, -7.42]}, "list_of_orders_from_another_structure_or_filling": [{"order": "the ground state's order (spins opposed in 1/3 of the Gd–Gd pairs at 3.79 Å)", "energy_meV_per_magnetic_atom": -45}, {"order": "parallel spins", "energy_meV_per_magnetic_atom": 0}, {"order": "spins opposed in 2/3 of the Gd–Gd pairs at 3.79 Å", "energy_meV_per_magnetic_atom": 18.0}, {"order": "spins opposed in all of the Gd–Gd pairs at 3.79 Å", "energy_meV_per_magnetic_atom": 39}]}, "structure": {"cell": {"a": 3.446, "c": 4.531}, "sites": [["Gd", "1a", 0, 0, 0], ["In", "1d", 0.5, 0.5, 0.5]], "relaxed_in": "r²SCAN", "starting_structure": "a measured one from the Crystallography Open Database"}, "measured": ["The measured magnetic order is antiferromagnetic, for the crystal whose published structure has space group Pm-3m (quoted by Biswas et al., arXiv:2410.22504, 2024).", "A real order can be non-collinear, or repeat over a longer distance than any of the few arrangements that are calculated."], "ground_state": {"method": "r²SCAN", "program": "dft", "energy_above_hull_meV_per_atom": 0}, "notes_on_the_results": {"notes": ["By their coarse meshes of k-points, the list's energies can be several meV off.", "The runs in the list of orders had another structure, spin state or filling of the orbitals than the ground state, so their energies don't measure the coupling of its spins.", "The crystal's relaxation began in space group Pm-3m with 2 atoms in the primitive cell, and didn't keep that symmetry.", "Spins are parallel out to 3.45 Å, and opposed in all of the Gd–Gd pairs at 4.53 Å and in none at 4.87 Å. The spins form alternating (001) layers, 4.5 Å apart. In the usual cubic axes of the undistorted crystal, they are (100) layers.", "This is the lowest state found from four collinear starts. The list's distances and energies, per Gd, are from rougher runs with fewer k-points, on the structure to which parallel spins first relaxed. With the two compared states relaxed and with the full k-points, this state lies 26 meV per Gd below parallel spins.", "Parallel spins gain 73 meV per Gd by a distortion that changes the crystal's symmetry, to which an opposed order led, and the comparison allows for that."]}}